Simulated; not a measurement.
{"formula": "NaPu2Cl6", "space_group": "P4_2/mnm", "property": "effective masses", "method": {"name": "r²SCAN+rVV10 without spin–orbit coupling or phonons, as the bare bands' conductivity masses, averaged over each edge's carriers at 300 K", "program": "The DFT code and BoltzTraP2 26.3.1"}, "notes": ["A carrier's mass is the harmonic mean over directions.", "The distance to the next band is the least at one k-point, among the states within 0.1 eV of the edge.", "A density-of-states mass is that of one band with both spins which would hold as many carriers.", "Spin–orbit coupling splits a degenerate valence top, and can make the holes' density-of-states mass lighter.", "The moments are held in their order, which a real crystal may have lost at 300 K. Another order, even of nearly the same energy, can halve or double a heavy mass.", "Values are capped at 50 mₑ. A heavier mass is only rough, and the interpolation's noise can make it far too light.", "In reality an actinide's 5f bands are much changed by spin–orbit coupling and by correlation, which are left out, so the figures for any edge that is made of them are only a rough guide.", "The remaining notes are on the crystal's structure and ground state.", "A partly filled 5f shell has several states in r²SCAN, and a calculation can end in one that is up to 0.1 eV per atom above the lowest, with another gap and another ranking of the magnetic orders. In our tests, r²SCAN put plutonium's dihalides, Pu₂Cl₅ and Pu₂Br₅ 50 to 150 meV per atom below mixtures of the metal and the trihalide. That is doubtful, since a study of the phase diagram of Pu and PuCl₃ found no lower chloride (Los Alamos report LADC-5728).", "r²SCAN puts the filled 5f levels of plutonium too high and the empty ones too low, so the real gap may be much wider than r²SCAN's, as it was by 1.5 to 2 eV in our tests of three dioxides.", "The ground state's two gaps alone don't show whether spin–orbit coupling has inverted the bands.", "r²SCAN+rVV10 can choose the wrong magnetic order, or give one to a crystal that really has none."], "caution": "Some of these results are doubtful; see the notes after them.", "values": {"electron_mass_mₑ": 37, "electron_masses_by_direction_mₑ": {"in the ab plane": 26, "along c": "over 50"}, "electron_density_of_states_mass_mₑ": 13, "effective_density_of_conduction_states_at_300_K_per_cm3": 1.2e+21, "conduction_bottom_at": "Γ", "distance_to_the_next_conduction_band_of_its_spin_eV": 0.0, "distance_to_the_conduction_bottom_of_the_other_spin_eV": 1.68, "hole_mass_mₑ": "over 50", "hole_masses_by_direction_mₑ": {"in the ab plane": "over 50", "along c": "over 50"}, "hole_density_of_states_mass_mₑ": 20, "effective_density_of_valence_states_at_300_K_per_cm3": 2.2e+21, "valence_top_at": "M", "distance_to_the_next_valence_band_of_its_spin_eV": 0.0, "distance_to_the_valence_top_of_the_other_spin_eV": "over 3"}, "structure": {"cell": {"a": 6.461, "c": 12.815}, "sites": [["Na", "2a", 0, 0, 0], ["Pu", "4e", 0, 0, 0.3344], ["Cl", "4f", 0.3021, 0.3021, 0], ["Cl", "8j", 0.3036, 0.3036, 0.3347]], "relaxed_in": "r²SCAN+rVV10", "starting_structure": "a calculated one from the Alexandria database"}, "ground_state": {"method": "r²SCAN+rVV10", "program": "dft", "energy_above_hull_meV_per_atom": 99, "magnetic_order": "ferromagnetic"}, "notes_on_the_results": {"notes": ["Electrons, whose edge lies at Γ: 25.8 mₑ in the ab plane and 340 along c, with a harmonic mean of 37.2. Their density-of-states mass, that of one band with both spins which would hold as many carriers as all their valleys do, is 13.3 mₑ. Two bands of one spin meet at the edge, to within 5 meV. The other spin's edge lies about 1.68 eV higher.", "Holes, whose edge lies at M: 85 mₑ in the ab plane and 1300 along c, with a harmonic mean of 120. Their density-of-states mass, that of one band with both spins which would hold as many carriers as all their valleys do, is 19.6 mₑ. Two bands of one spin meet at the edge, to within 5 meV. The other spin's edge lies about 4.25 eV lower.", "The gap of these bands, 0.12 eV, is well under HSE06's, 0.36, so their edges may be other states than the real ones, or have other shapes.", "The remaining notes are on the crystal's structure and ground state.", "The crystal lies 99 meV per atom above another structure of this formula, one from our own calculations in space group P-3.", "The ground state's moments on plutonium are the spins alone, without the orbital moments that spin–orbit coupling brings. The real moments on plutonium, and their order, may be quite different, or they may vanish."], "on_the_method": {"known_error": "We have no test on magnets or on bands as narrow as its electrons' and holes', whose masses depend strongly on the functional, and whose real carriers often hop as small polarons."}}, "run_times": {"this_property": ["r²SCAN+rVV10 single point with band energies, 5 runs (18 atoms, 64 k-points, spin-polarised): from 81 s (bands at 18 k-points) to 7.8 min (bands at 320 k-points) on 16 vCPUs (Intel Xeon), summing to 17 min.", "BoltzTraP2, band interpolation and Boltzmann transport (18 atoms, 8 bands, 38 irreducible k-points): 2 s on 4 vCPUs (AMD EPYC).", "Together these used 4.5 vCPU-hours."]}}